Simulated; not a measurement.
{"material": "amorphous Al₂SiO₅", "defect": "C in place of Si", "method": "These results are calculated by density functional theory, in the hybrid HSE06 unless a key names another functional. The film is modelled by 6 periodic cells, with no surface, which were chosen from 8 for a low energy, a wide gap and few dangling bonds. First the learned potential PET-MAD-S 1.6 quenched them from the melt at about 70 K/ps, with springs to keep hot anions from pairing. r²SCAN then aged each by keeping whichever of over 100 local disturbances lowered it, and r²SCAN+rVV10 relaxed it to zero stress. Plain r²SCAN then relaxed its atoms once more. Each site is a random Si atom of a cell. The film only relaxes about the defect, and isn't melted or annealed with it, so an impurity that was there during growth may be bonded otherwise. Our plane-wave PAW DFT code relaxed each charge at fixed volume and spin, first in r²SCAN (500 eV) from distorted starts and from the neighbouring charges' structures, and then in HSE06 (450 eV) from the best of those, at the k-point (¼, ¼, ¼), with Γ too for the band edges. Spin–orbit coupling and zero-point motion are left out. Charged cells have Kumagai and Oba's correction, and vertical levels that of Gake et al., both in our own code, with the film's dielectric constants from perturbation theory in r²SCAN, at Γ in one to three of its cells.", "known_error": "In our tests, mostly on vacancies, H and main-group guests in oxides and nitrides, a site's thermodynamic level in HSE06 moved by 0.05 eV in VASP at the same structures (root mean square), by 0.2 in a cell four times as large, and by 0.2 with 60% more starts, which moved a mean of six sites by 0.1. Most hardly moved, and a few by 1 eV or more. Those starts moved HSE06's vertical levels by 0.4 eV, and formation energies in both HSE06 and r²SCAN by 0.2, apart from two sites in Si₃N₄. Where we compared them, HSE06's gaps of such cells lay from about 1.5 eV under measured ones (SiO₂ and AlN) to about 1 over (Nb₂O₅), so whether a level near an edge is in a real film's gap isn't settled.", "check_against_measurements": "In HSE06, eleven vertical levels in amorphous oxides were 0.9 eV from measured absorption, photoemission and detrapping energies (root mean square), which misses our bar of 0.6, though an absorption also has the attraction that these leave out. The error in a change was 1.2 eV, against 2.1 for predicting none. HSE06's thermodynamic levels in two silicate glasses failed against redox potentials in melts: under 80% of pairs were in order, and changes were worse than predicting none. A melt compensates each charge and these cells don't, and the errors follow the defect's charge, by about 1 eV for each unit.", "warnings": ["Some of these results are doubtful; see the notes after them."], "definitions": "A level is the Fermi level at which two relaxed charges are equal in energy, whatever barrier lies between them. A vertical level keeps the atoms of its first charge, and has no attraction between electron and hole. Each method's edges are its own highest filled and lowest empty levels of the same cell with nothing added. They can be tail states, and they and the film's own traps can lie on the miscoordinated atoms that a fast quench leaves. U is the level at which a charge gains an electron less that at which it loses one. It is given only at sites where every carrier is on or beside the defect, and the spin on the C changes in both steps with no bond between anions made or broken, so its mean needn't be the difference of the mean levels. A carrier counts as spread if under about half of it lies in a sphere of 15 atoms' volume. So small a cell can't hold a shallow, hydrogen-like state. A state with no unpaired electron is spin-restricted. Each method has its own state of each charge, which is the lowest that it found, except that one with a spread carrier has to be 0.7 eV lower to count, and one with a carrier trapped elsewhere 0.5 eV. Charges that weren't tried can be lower, as the film itself can trap further carriers. A bond is any contact within 0.45 Å of the covalent radii's sum that no third atom bridges at over 80°. Formation energies have the Fermi level at the method's own valence edge, and exchange atoms with graphite and Si. They leave out what the glass itself gained, where undoing the defect shows a gain. If the C held all the change, its formal valence would be the charge plus 4. An atom's spin or share is that in its Voronoi cell.", "charges_tried": ["+1", "0", "−1", "−2"], "site": "6 of 6", "place_angstrom": [-0.05, 9.46, 5.51], "bonds_of_the_Si_that_was_there_in_r2scan": "O at 1.57, O at 1.64, O at 1.65, O at 1.70 Å", "the_host_cells_atoms_by_number_of_bonds_in_r2scan": {"Al": {"4": 16, "5": 12}, "O": {"2": 30, "3": 40}, "Si": {"4": 14}}, "structure_before_relaxing_made_from_the_r2scan_host": {"lattice_angstrom": [[10.756, -0.027, -0.294], [-0.025, 11.6, -0.233], [-0.302, -0.238, 11.063]], "positions_angstrom": {"Al1": [3.7, 5.44, 9.63], "Al2": [6.23, 11.25, 5.33], "Al3": [1.6, 9.46, 2.93], "Al4": [10.2, 5.68, 7.86], "Al5": [1.47, 8.46, 7.43], "Al6": [0.37, 2.88, 9.09], "Al7": [8.28, 5.24, 5.98], "Al8": [6.31, 8.05, 1.37], "Al9": [2.16, 4.86, 0.36], "Al10": [10.16, 1.67, 4.22], "Al11": [3.55, 9.55, 9.63], "Al12": [0.6, 6.33, 2.18], "Al13": [4.52, 2.44, 5.74], "Al14": [3.62, 1.54, 2.77], "Al15": [4.08, 5.71, 5.46], "Al16": [8.96, 6.62, -0.29], "Al17": [0.92, 7.25, 9.82], "Al18": [1.61, 6.89, 4.69], "Al19": [8.89, 1.44, 1.36], "Al20": [6.4, 11.24, 2.11], "Al21": [2.3, 0.08, 4.79], "Al22": [10.54, 3.34, 0.12], "Al23": [7.59, 9.15, 4.2], "Al24": [10.59, 11.25, 8.12], "Al25": [3.98, 10.25, 1.8], "Al26": [8.38, 6.52, 2.61], "Al27": [1.57, 1.5, 6.78], "Al28": [7.94, 3.71, 8.82], "O29": [10.15, 5.16, 5.93], "O30": [2.06, 5.95, 10.19], "O31": [6.15, 1.55, 5.4], "O32": [7.86, 4.78, 10.47], "O33": [4.34, 1.95, 10.14], "O34": [0.55, 1.34, 8.21], "O35": [8.7, 1.38, 5.02], "O36": [0.85, 1.13, 5.23], "O37": [7.33, 5.46, 1.78], "O38": [0.73, 4.38, 8.18], "O39": [0.91, 10.24, 4.43], "O40": [10.05, 0.82, 2.66], "O41": [5.68, 9.67, 1.6], "O42": [4.01, 2.84, 1.74], "O43": [4.5, 1.97, 7.45], "O44": [2.85, 10.75, 3.15], "O45": [10.93, 9.98, 6.81], "O46": [7.53, 3.79, 5.47], "O47": [6.48, 8.93, 5.52], "O48": [2.91, 9.05, 6.61], "O49": [7.57, 0.45, 1.4], "O50": [0.72, 5.58, 3.87], "O51": [8.55, 4.98, 7.77], "O52": [9.98, 6.33, 9.64], "O53": [4.97, 8.73, 10.13], "O54": [4.62, 10.82, 5.7], "O55": [7.49, 8.03, 2.77], "O56": [8.89, 5.62, 3.96], "O57": [4.78, 0.3, 2.25], "O58": [3.07, 10.34, 0.15], "O59": [0.81, 10.67, 1.45], "O60": [1.17, 3.09, 10.63], "O61": [0.91, 8.56, 0.13], "O62": [3.37, 6.75, 4.04], "O63": [2.13, 3.08, 6.52], "O64": [3.39, 4.72, 8.12], "O65": [10.51, 1.47, 0.44], "O66": [7.72, 6.84, 6.01], "O67": [2.46, 0.01, 6.62], "O68": [9.64, 6.78, 1.37], "O69": [3.65, 4.31, 11.01], "O70": [7.4, 7.72, -0.21], "O71": [4.5, 4.09, 5.25], "O72": [9.25, 9.3, 4.67], "O73": [5.19, 6.23, 9.57], "O74": [7.98, 2.1, 7.43], "O75": [9.51, 3.05, 9.51], "O76": [3.52, 1.48, 4.55], "O77": [1.89, 1.41, 2.39], "O78": [8.84, 3.21, 1.08], "O79": [2.42, 6.11, 1.73], "O80": [3.88, 10.71, 8.41], "O81": [5.09, 6.79, 6.32], "O82": [6.61, 7.99, 8.13], "O83": [2.16, 8.56, 9.12], "O84": [0.73, 8.02, 5.75], "O85": [0.52, 7.11, 8.06], "O86": [2.28, 5.75, 6.07], "O87": [10.27, 3.33, 3.86], "O88": [9.01, 0.02, 8.82], "O89": [6.41, 0.77, 9.01], "O90": [6.9, 10.75, 3.74], "O91": [5.02, 6.96, 1.79], "O92": [0.49, 4.81, 1.18], "O93": [7.39, 11.21, 6.59], "O94": [6.25, 3.36, 8.94], "O95": [0.96, 7.85, 3.17], "O96": [6.31, 3.35, 0.64], "O97": [0.62, 10.74, 9.84], "O98": [3.12, 8.65, 2.15], "Si99": [3.58, 10.49, 6.85], "Si100": [6.43, 7.64, 6.51], "Si101": [3.56, 7.09, 2.4], "Si102": [1.43, 10.06, -0.04], "Si103": [7.59, 4.28, 0.76], "Si104": [5.33, 2.02, 8.82], "Si105": [2.13, 4.52, 7.2], "Si106": [0.58, 0.71, 1.92], "Si107": [10.25, 4.82, 4.34], "Si108": [7.6, 2.24, 5.79], "Si109": [7.7, 0.53, 8.07], "Si110": [5.96, 7.61, 9.55], "Si111": [4.73, 3.16, 0.37], "C112": [-0.05, 9.46, 5.51]}}, "gap_in_hse06_ev": 5.57, "gap_in_r2scan_ev": 4.43, "levels": [{"charges": "+1/0", "above_valence_edge_in_hse06_ev": 0.14, "below_conduction_edge_in_hse06_ev": 5.43, "above_valence_edge_in_r2scan_ev": -0.48, "notes_on_hse06": ["Here a carrier lies mainly on the film's atoms beyond the defect's first neighbours at charge +1, in a trap that the film has anyway or that the defect made."]}, {"charges": "0/−1", "above_valence_edge_in_hse06_ev": 5.26, "below_conduction_edge_in_hse06_ev": 0.31, "above_valence_edge_in_r2scan_ev": 4.28}, {"charges": "−1/−2", "above_valence_edge_in_hse06_ev": 3.06, "below_conduction_edge_in_hse06_ev": 2.51, "above_valence_edge_in_r2scan_ev": 2.2}, {"charges": "0/−2", "above_valence_edge_in_hse06_ev": 4.16, "below_conduction_edge_in_hse06_ev": 1.41, "above_valence_edge_in_r2scan_ev": 3.24}], "vertical_levels": [{"from_charge": "−1", "to_charge": "0", "above_valence_edge_in_hse06_ev": 2.56, "below_conduction_edge_in_hse06_ev": 3.01}], "u_by_charge_in_hse06_ev": {"−1": -2.2}, "states_in_hse06": [{"charge": "+1", "unpaired_electrons": 1, "carriers": "some trapped elsewhere in the film", "lowest_of_the_charges_tried_at_fermi_levels": "below 0.14 eV", "formation_energy_in_r2scan_ev": 5.77, "correction_included_in_hse06_ev": 0.2, "bonds_of_the_added_C": "O at 1.26, O at 1.26, O at 1.33 Å", "atoms_with_most_spin": [{"atom": "O45", "spin": 0.91, "from_the_added_atom_angstrom": 2.9, "bonds": "Al at 1.86, Al at 1.89 Å"}], "unpaired_electrons_tried_in_either_method": [1], "starts": {"HSE06": 3, "r²SCAN": 9}, "largest_force_ev_per_angstrom": 0.026, "relaxed_positions_of_atoms_that_moved_over_0.15_angstrom": {"Al2": [6.24, 11.12, 5.41], "Al5": [1.35, 8.63, 7.43], "Al10": [10.35, 1.53, 4.33], "Al13": [4.78, 2.53, 5.72], "Al21": [2.83, 0.16, 4.99], "Al24": [10.61, 11.47, 8.41], "O29": [10.08, 5.3, 5.92], "O31": [6.3, 1.45, 5.4], "O35": [8.92, 1.21, 5.18], "O36": [1.1, 0.92, 5.21], "O39": [0.22, 9.86, 4.2], "O44": [2.75, 10.65, 3.4], "O45": [11.02, 10.15, 7.16], "O46": [7.67, 3.63, 5.5], "O48": [2.72, 9.14, 6.49], "O49": [7.59, 0.5, 1.57], "O53": [5.0, 8.6, 10.26], "O54": [4.5, 10.86, 5.59], "O56": [8.84, 5.44, 3.91], "O57": [4.76, 0.25, 2.41], "O66": [7.43, 6.69, 5.87], "O67": [2.58, 0.09, 6.86], "O71": [4.62, 4.2, 5.31], "O72": [9.24, 8.78, 4.77], "O76": [3.73, 1.63, 4.54], "O80": [4.15, 10.43, 8.37], "O81": [4.87, 6.98, 6.4], "O84": [0.52, 8.11, 5.57], "O85": [0.43, 7.26, 8.01], "O87": [10.41, 3.23, 4.13], "O88": [8.97, -0.03, 8.97], "O93": [7.3, 11.13, 6.75], "O97": [0.75, 10.98, 10.05], "Si108": [7.77, 2.09, 5.84], "C112": [-0.27, 8.95, 4.92]}}, {"charge": "0", "unpaired_electrons": 0, "lowest_of_the_charges_tried_at_fermi_levels": "above 0.14 eV and below 4.16 eV", "formation_energy_in_r2scan_ev": 5.29, "bonds_of_the_added_C": "O at 1.25, O at 1.26, O at 1.33 Å", "unpaired_electrons_tried_in_either_method": [0], "starts": {"HSE06": 1, "r²SCAN": 8}, "largest_force_ev_per_angstrom": 0.032, "relaxed_positions_of_atoms_that_moved_over_0.15_angstrom": {"Al2": [6.24, 11.1, 5.43], "Al5": [1.17, 8.82, 7.46], "Al10": [10.35, 1.51, 4.28], "Al13": [4.77, 2.52, 5.7], "Al21": [2.8, 0.16, 4.98], "Al24": [10.55, 11.35, 8.37], "O29": [10.11, 5.31, 5.9], "O31": [6.29, 1.44, 5.39], "O33": [4.3, 2.06, 10.03], "O35": [8.9, 1.23, 5.13], "O36": [1.08, 0.9, 5.19], "O39": [0.2, 9.87, 4.16], "O43": [4.63, 2.03, 7.37], "O44": [2.75, 10.64, 3.4], "O45": [10.91, 10.15, 7.21], "O46": [7.66, 3.64, 5.49], "O48": [2.72, 9.1, 6.67], "O49": [7.59, 0.51, 1.58], "O54": [4.51, 10.79, 5.6], "O56": [8.85, 5.43, 3.9], "O57": [4.77, 0.25, 2.41], "O63": [1.98, 3.05, 6.56], "O66": [7.45, 6.68, 5.87], "O67": [2.62, 0.11, 6.81], "O72": [9.24, 8.78, 4.76], "O76": [3.72, 1.62, 4.51], "O80": [4.14, 10.52, 8.39], "O81": [4.89, 6.94, 6.38], "O83": [2.01, 8.87, 9.35], "O84": [0.53, 8.14, 5.56], "O85": [0.54, 7.25, 8.04], "O87": [10.43, 3.22, 4.1], "O88": [8.94, 0.06, 9.05], "O93": [7.3, 11.15, 6.76], "O97": [0.66, 11.02, 10.13], "Si102": [1.56, 10.02, -0.15], "Si108": [7.76, 2.09, 5.82], "C112": [-0.27, 8.97, 4.9]}}, {"charge": "−1", "unpaired_electrons": 1, "carriers": "on or beside the defect", "formation_energy_in_r2scan_ev": 9.57, "correction_included_in_hse06_ev": 0.32, "bonds_of_the_added_C": "O at 1.32, O at 1.34, O at 1.44 Å", "atoms_with_most_spin": [{"atom": "C112", "spin": 0.65}], "other_minima": [{"uncorrected_energy_over_this_in_hse06_ev": 0.33, "unpaired_electrons": 1}], "unpaired_electrons_tried_in_either_method": [1], "starts": {"HSE06": 2, "r²SCAN": 13}, "largest_force_ev_per_angstrom": 0.029, "relaxed_positions_of_atoms_that_moved_over_0.15_angstrom": {"Al2": [6.28, 10.98, 5.47], "Al5": [1.02, 8.75, 7.19], "Al8": [6.2, 8.09, 1.27], "Al10": [10.33, 1.49, 4.29], "Al11": [3.67, 9.57, 9.82], "Al13": [4.76, 2.48, 5.73], "Al21": [2.72, 0.16, 4.98], "Al23": [7.61, 8.99, 4.1], "Al24": [10.58, 11.32, 8.44], "Al25": [3.94, 10.27, 1.98], "Al27": [1.5, 1.39, 6.87], "O31": [6.28, 1.4, 5.44], "O35": [8.89, 1.21, 5.14], "O36": [1.06, 0.93, 5.23], "O39": [0.3, 9.92, 4.19], "O44": [2.77, 10.64, 3.43], "O45": [10.91, 10.12, 7.29], "O46": [7.64, 3.61, 5.52], "O48": [2.69, 9.06, 6.74], "O49": [7.59, 0.51, 1.59], "O53": [5.05, 8.61, 10.31], "O55": [7.32, 7.92, 2.7], "O56": [8.82, 5.41, 3.91], "O57": [4.79, 0.29, 2.46], "O58": [3.22, 10.43, 0.3], "O59": [0.95, 10.62, 1.51], "O63": [2.0, 3.01, 6.61], "O66": [7.49, 6.65, 5.93], "O67": [2.62, 0.07, 6.81], "O72": [9.28, 8.5, 4.19], "O76": [3.7, 1.59, 4.56], "O80": [4.12, 10.48, 8.44], "O81": [4.92, 6.95, 6.29], "O83": [2.08, 8.83, 9.56], "O84": [0.52, 8.06, 5.55], "O85": [0.54, 7.26, 8.05], "O87": [10.4, 3.2, 4.09], "O88": [8.96, 0.06, 9.1], "O90": [7.0, 10.65, 3.83], "O93": [7.34, 11.11, 6.8], "O97": [0.71, 11.01, 10.18], "Si99": [3.56, 10.38, 6.96], "Si102": [1.61, 9.98, -0.13], "Si108": [7.74, 2.06, 5.85], "Si109": [7.71, 0.49, 8.23], "C112": [-0.33, 9.05, 4.95]}}, {"charge": "−2", "unpaired_electrons": 0, "carriers": "on or beside the defect", "lowest_of_the_charges_tried_at_fermi_levels": "above 4.16 eV", "formation_energy_in_r2scan_ev": 11.77, "correction_included_in_hse06_ev": 1.09, "bonds_of_the_added_C": "O at 1.27, O at 1.28, Al at 1.97 Å", "unpaired_electrons_tried_in_either_method": [0, 2], "starts": {"HSE06": 1, "r²SCAN": 23}, "largest_force_ev_per_angstrom": 0.02, "relaxed_positions_of_atoms_that_moved_over_0.15_angstrom": {"Al3": [1.16, 9.21, 4.11], "Al4": [10.2, 5.79, 7.74], "Al5": [1.42, 8.69, 7.3], "Al8": [6.3, 7.93, 1.27], "Al10": [10.29, 1.53, 4.32], "Al13": [4.69, 2.39, 5.78], "Al17": [0.91, 7.36, 9.69], "Al18": [1.76, 6.74, 4.63], "Al19": [8.86, 1.58, 1.49], "Al21": [2.68, 0.14, 5.11], "Al23": [7.32, 9.09, 4.11], "Al24": [10.65, 11.2, 8.27], "Al25": [4.05, 10.0, 1.68], "Al26": [8.51, 6.67, 2.78], "Al27": [1.43, 1.44, 6.9], "Al28": [7.99, 3.91, 8.9], "O29": [10.1, 5.34, 5.86], "O34": [0.41, 1.4, 8.29], "O36": [0.96, 0.91, 5.31], "O37": [7.43, 5.71, 1.74], "O39": [-0.52, 9.87, 4.32], "O41": [5.81, 9.67, 1.38], "O42": [4.2, 2.72, 1.75], "O43": [4.69, 1.97, 7.48], "O44": [2.27, 10.48, 3.84], "O45": [11.11, 10.05, 7.11], "O46": [7.61, 3.66, 5.54], "O48": [3.11, 9.18, 6.9], "O49": [7.44, 0.69, 1.62], "O53": [4.92, 8.61, 10.02], "O54": [4.54, 11.01, 5.77], "O55": [7.25, 7.97, 2.77], "O56": [8.82, 5.25, 3.81], "O57": [4.56, 0.05, 2.41], "O58": [3.07, 10.16, 0.21], "O59": [0.72, 10.8, 1.41], "O61": [0.78, 8.64, 0.01], "O62": [3.49, 6.44, 3.95], "O63": [2.13, 2.96, 6.63], "O65": [10.44, 1.61, 0.5], "O66": [7.5, 6.72, 5.78], "O67": [2.57, 0.17, 6.93], "O71": [4.67, 4.01, 5.29], "O72": [9.56, 7.76, 3.88], "O74": [8.08, 1.95, 7.43], "O78": [8.82, 3.34, 1.15], "O80": [4.05, 10.84, 8.64], "O84": [1.33, 8.15, 5.54], "O85": [0.52, 7.2, 7.91], "O86": [2.31, 5.54, 5.98], "O87": [10.53, 3.22, 4.21], "O88": [9.02, -0.1, 8.93], "O89": [6.52, 0.8, 9.12], "O90": [6.71, 10.72, 3.76], "O91": [4.99, 6.81, 1.53], "O93": [7.31, 11.1, 6.71], "O95": [1.25, 7.79, 3.11], "O96": [6.31, 3.62, 0.64], "O97": [0.79, 10.97, 10.01], "O98": [3.56, 8.61, 2.5], "Si99": [3.67, 10.64, 7.1], "Si103": [7.62, 4.47, 0.8], "Si104": [5.48, 2.05, 8.87], "Si108": [7.71, 2.12, 5.82], "C112": [-1.46, 9.02, 4.36]}}], "notes_on_the_results": {"warnings": ["HSE06 often shares a hole between two O in silica, as at five of our six sites of Al there, where spin resonance finds it on one."]}}